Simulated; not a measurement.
{"formula": "Cs2Pt(CN)4Br2", "space_group": "C2/c", "property": "band gap under pressure", "method": {"name": "r²SCAN, from cells of slightly less and more volume with the shape and atoms relaxed, at 0 K", "program": "dft", "known_error": "In our tests of r²SCAN on nine mostly stiff crystals without moments, the gap's dE/d ln V was on average 1.0 eV from the measured one and its dE/dP 7 meV per GPa, though a soft crystal's error per GPa can be many times that."}, "notes": ["The slopes leave out spin–orbit coupling, which can change them.", "The remaining notes are on the crystal's structure and ground state.", "In our tests on compounds of Rh, Ir, Pd, Pt or Au with oxygen or a halogen, the gap in r²SCAN was typically 30 to 50% narrower than HSE06's, which may itself be too wide.", "With spin–orbit coupling a gap in r²SCAN is usually too narrow, so it needn't be nearer the real one than the gap without."], "caution": "Some of these results are doubtful; see the notes after them.", "structure": {"cell": {"a": 18.76, "b": 7.182, "c": 12.767, "beta": 132.6}, "sites": [["Cs", "8f", 0.1859, 0.4918, 0.0389], ["Pt", "4a", 0, 0, 0], ["C", "8f", 0.0643, 0.1699, 0.6673], ["C", "8f", 0.1182, 0.0196, 0.5274], ["N", "8f", 0.1046, 0.2676, 0.7649], ["N", "8f", 0.1875, 0.0363, 0.5458], ["Br", "8f", 0.0707, 0.2779, 0.1615]], "relaxed_in": "r²SCAN", "starting_structure": "a calculated one from the Open Quantum Materials Database"}, "values": {"gap_slope_with_pressure_meV_per_GPa": null, "gap_slope_with_log_volume_eV": null, "least_direct_gap_slope_with_log_volume_eV": null, "hydrostatic_bulk_modulus_GPa": null}, "ground_state": {"method": "r²SCAN", "program": "dft", "energy_above_hull_meV_per_atom": 331, "band_gap_eV": 2.57, "band_gap_with_spin_orbit_eV": 2.46, "magnetic_order": "none"}, "notes_on_the_results": {"notes": ["Under pressure the stress doesn't follow the strain smoothly, as happens near a transition, so the numbers that follow may be far off, and don't count as results. With 2% less and more volume (steps of 0.02 in ln V), and the shape and atoms relaxed, the pressure changes by +0.16 and −0.07 GPa, which is a bulk modulus of 5.7 GPa. Each 1% of volume changes a by 0.22%, b by 0.16% and c by 1.22%, and the angles too. The r²SCAN gap changes by −49 meV when squeezed and by +38 meV when stretched. Those make no single slope. The squeezed side alone gives a dE/d ln V of 2.47 eV and the stretched side 1.92, and neither counts as a result. The least direct gap changes by −55 meV when squeezed and by +47 meV when stretched. Those make no single slope. The squeezed side alone gives a dE/d ln V of 2.75 eV and the stretched side 2.34, and neither counts as a result.", "Its elastic constants didn't settle whether the structure is mechanically stable, and these results are for it with its symmetry kept."]}, "run_times": {"this_property": ["r²SCAN relaxation in a fixed cell, 9 runs (26 atoms, 72 k-points): from 13 s (4 steps) to 47 s (5 steps) on 16 vCPUs, summing to 3.8 min.", "r²SCAN single point with band energies, 3 runs (26 atoms, 24 k-points, bands at 27 k-points): 7 to 17 s each on 16 vCPUs, summing to 40 s.", "Together these used 72 vCPU-minutes."]}}